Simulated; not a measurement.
{"material": "amorphous Hf₉₁Si₉ oxide", "nominal_atomic_percent": {"Hf": 30.33, "O": 66.67, "Si": 3.0}, "how_its_cells_were_made": "The learned potential PET-MAD-S 1.6 cooled 6 melts of about 99 atoms (starting temperature 4100 to 4500 K) at 90 to 98 K/ps, with its pressure corrected to DFT's, to 45% of their starting temperature, and then to 300 K in a few ps. VASP, in r²SCAN+rVV10 without spin, then relaxed each glass's atoms and volume at 0 K. Springs kept the hot anions from pairing. So fast a quench leaves more disorder than a real glass has, and the composition may really crystallise or unmix.", "cell": "Number 1 of 6. One cell's values scatter about the glass's.", "atoms_in_the_cell": {"Hf": 30, "O": 66, "Si": 3}, "structure": {"method": "A learned potential's quench, last relaxed in r²SCAN+rVV10 by our DFT code.", "cubic_cell_side_angstrom": 10.79, "positions_angstrom": {"Hf": [[5.27, 7.77, 2.93], [5.01, 4.0, 8.18], [3.22, 4.03, 0.28], [6.13, 6.07, 5.93], [9.26, 6.14, 2.81], [7.53, 7.51, 0.33], [1.25, 1.46, 0.68], [7.81, 2.84, 3.51], [8.36, 5.17, 8.83], [5.3, 1.97, 5.92], [9.46, 8.83, 8.61], [6.18, 4.73, 1.07], [6.13, 8.66, 8.04], [0.48, 9.64, 5.73], [0.47, 1.58, 7.99], [4.1, 9.35, 5.66], [8.75, 0.87, 5.8], [1.86, 1.47, 4.3], [10.35, 4.1, 5.65], [4.15, 4.33, 4.03], [7.39, 1.3, 8.59], [2.18, 9.2, 2.75], [9.05, 7.01, 5.77], [0.49, 6.56, 0.21], [1.85, 9.14, 8.58], [1.8, 6.81, 5.1], [9.17, 2.96, 0.1], [7.88, 9.57, 3.5], [3.96, 0.68, 9.13], [3.7, 7.76, 0.12]], "O": [[9.5, 7.17, 1.09], [5.12, 3.9, 10.27], [0.05, 10.18, 7.78], [6.89, 8.63, 1.95], [3.12, 4.61, 8.89], [5.72, 8.13, 9.9], [4.61, 9.94, 7.66], [9.46, 4.12, 3.19], [3.17, 9.67, 10.03], [2.29, 10.34, 4.76], [1.66, 8.06, 1.21], [4.1, 2.14, 7.65], [9.39, 5.25, 7.05], [6.03, 8.96, 4.37], [2.19, 8.66, 6.58], [0.37, 8.27, 9.63], [3.43, 2.54, 4.73], [5.82, 0.81, 9.65], [6.94, 0.73, 6.5], [7.84, 5.57, 4.94], [7.45, 7.63, 6.72], [1.84, 0.51, 2.46], [7.42, 6.0, 2.1], [0.75, 3.18, 6.89], [6.45, 2.79, 7.49], [6.03, 3.11, 4.26], [7.53, 3.22, 1.5], [2.54, 5.41, 4.02], [4.72, 0.31, 5.14], [8.69, 9.22, 10.54], [7.05, 5.67, 10.38], [4.75, 4.49, 6.13], [7.74, 9.9, 8.24], [0.79, 8.38, 4.09], [9.61, 4.85, 10.5], [8.58, 0.97, 10.55], [8.86, 2.83, 5.29], [9.29, 1.42, 7.68], [8.5, 7.18, 9.14], [10.68, 5.96, 4.77], [9.23, 9.8, 5.21], [5.28, 6.04, 4.03], [10.42, 7.97, 6.85], [9.08, 10.32, 2.1], [0.27, 0.91, 5.57], [0.12, 10.66, 0.26], [0.32, 5.34, 1.98], [4.41, 4.08, 1.99], [4.0, 8.96, 1.83], [0.78, 5.7, 9.21], [3.39, 8.05, 4.11], [4.97, 7.65, 6.57], [5.1, 6.64, 1.16], [7.99, 3.2, 9.32], [6.47, 5.4, 7.87], [2.61, 5.92, 0.38], [2.98, 1.94, 10.51], [0.2, 2.32, 9.85], [7.8, 0.9, 3.89], [2.88, 7.3, 8.94], [2.0, 5.89, 6.83], [8.81, 7.78, 3.86], [0.78, 3.22, 3.99], [1.76, 3.32, 1.6], [10.39, 2.41, 1.71], [2.13, 0.42, 8.19]], "Si": [[9.31, 10.5, 0.53], [0.31, 3.76, 2.49], [2.16, 5.85, 8.43]]}}, "density": {"method": "The volume that VASP's r²SCAN+rVV10 gave after the learned potential's quench.", "known_error": "It was 4% from the measured density (root mean square) in 45 oxide glasses and dense films.", "g_per_cm3": 8.58}, "thermal_conductivity": {"method": "Calculated by the harmonic theory of Allen and Feldman, in r²SCAN+rVV10 without spin, by our plane-wave PAW DFT code. That relaxed the cell's atoms again at its volume, to 0.003 eV/Å, and found its force constants by perturbation theory, at 500 eV and Γ. They were interpolated to 4×4×4 wavevectors, with the long-ranged forces of the Born charges. A mode's diffusivity sums its couplings to the others by the heat flux, and we gave that sum's delta function a Gaussian's standard deviation of 1.2 meV, which is four spacings of the lower half of the modes. The modes have Bose–Einstein statistics, and the structure is frozen at every temperature. Anharmonicity, the long free paths of sound waves, any electrons' heat and a film's interfaces are left out.", "known_error": "It usually reads low, and it failed its check on films. For about 55 bulk oxide glasses at room temperature, it gave a median 0.8 of the measured value, and 0.65 to 1.1 for eight in ten. About a quarter of those were measured as diffusivities, which we multiplied by our own heat capacities. For 19 oxide and nitride films the median was 0.8 too, but that range was 0.5 to 1.6, and it predicted the changes between one laboratory's films no better than assuming none. In–Zn and In–Ga–Zn oxides read 0.45 to 0.75, and no oxide of Hf or Zr could be checked. Other temperatures are nearly unchecked, and the cold values can be much lower still, as Si₃N₄'s was at 100 K.", "at_300_k_w_per_m_k": 0.732, "along_x_y_and_z_at_300_k_w_per_m_k": [0.745, 0.713, 0.738], "by_temperature_w_per_m_k": {"100 K": 0.361, "150 K": 0.494, "200 K": 0.598, "250 K": 0.676, "300 K": 0.732, "400 K": 0.804, "500 K": 0.845, "600 K": 0.87}}, "dielectric_response": {"method": "Perturbation theory in r²SCAN+rVV10 by our DFT code, on a shifted 2×2×2 mesh, with the ions' part from the harmonic modes at Γ. One soft mode can dominate that part in a cell.", "known_error": "These weren't themselves checked against measurements. In 356 oxide cells both constants were a median 2% above those of a method in VASP, whose static constant erred by about 25% against measured oxides. That one was 1.6 to 1.8 times too high for five of nine films with much La or Zr, and only 0.4 to 0.6 of the four highest measured constants, those of Nb₂O₅, SrTa₂O₆, LaLuO₃ and a bismuth borate.", "electronic_dielectric_constant": 4.07, "static_dielectric_constant": 16.9, "mean_born_charges_e": {"Hf": 4.93, "O": -2.41, "Si": 3.74}}, "run_times": ["r²SCAN+rVV10 relaxation, perturbation theory with a field and Allen–Feldman sums in our DFT code (99 atoms): 803 s on 16 vCPUs (AMD EPYC)."]}